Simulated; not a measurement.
{"formula": "TlFe(PO4)2", "space_group": "I-4m2", "property": "band gap", "method": {"name": "HSE06, without phonons or spin–orbit coupling, but for the values that name the coupling", "program": "dft", "known_error": "In our tests on 44 magnetic insulators of 3d metals, HSE06 missed the measured gap, mostly an edge of absorption, by 0.7 eV on average, and was usually too wide."}, "notes": ["Whether the gap is direct is judged in the zone of the magnetic cell, which is twice as large as the crystal's primitive cell and folds its bands.", "Excitations within a partly filled d shell can absorb light far below this gap.", "That is with the moments along c, and is only an estimate, since a magnet's band edges may be other states in the two methods.", "The remaining notes are on the crystal's structure and ground state.", "r²SCAN+U can choose the wrong magnetic order, or give one to a crystal that really has none."], "structure": {"cell": {"a": 6.696, "c": 5.847}, "sites": [["Tl", "2a", 0, 0, 0], ["Fe", "2c", 0, 0.5, 0.25], ["P", "2b", 0, 0, 0.5], ["P", "2d", 0, 0.5, 0.75], ["O", "8i", 0.1833, 0, 0.6619], ["O", "8i", 0.3283, 0, 0.0753]], "relaxed_in": "r²SCAN+U (U = 2.5 eV on Fe)", "starting_structure": "a calculated one from the Alexandria database"}, "values": {"band_gap_eV": 3.37, "gap_type": "direct", "least_direct_gap_eV": 3.37, "band_gap_with_spin_orbit_eV": 3.37, "sizes_of_the_largest_moments_within_atomic_spheres_μB": {"Fe": 4.21}}, "ground_state": {"method": "r²SCAN+U", "program": "dft", "energy_above_hull_meV_per_atom": 92, "band_gap_eV": 2.23, "band_gap_with_spin_orbit_eV": 2.23, "magnetic_order": "antiferromagnetic"}, "notes_on_the_results": {"notes": ["Spin–orbit coupling doesn't change the gap in r²SCAN+U on this structure, and so is taken not to change HSE06's."]}, "run_times": {"this_property": ["HSE06 single point (24 atoms, 32 k-points, spin-polarised): 37 s on 16 vCPUs (Intel Xeon)."]}}